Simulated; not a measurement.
{"formula": "Ba4Nd2Cu2O9", "space_group": "P-4n2", "property": "magnetic ordering temperature, exchange couplings and magnons", "method": {"name": "r²SCAN linear response, with a classical Monte Carlo", "program": "Our DFT code and UppASD 6.0.2", "known_error": "On insulators it came within a fifth of the measured ordering temperature for 10 of 16 in our first test, but within a quarter for only 3 of 11 in a second, where it gave 0.5 to 5 times the measured one."}, "notes": ["The spins are turned slightly, with all the electrons free to relax, and the energy is mapped on E = −Σ J e·e over pairs of unit vectors, so a positive J favours parallel spins.", "The response is on a k-mesh of 16 points, with 692 empty bands and a smearing of 0.05 eV.", "The response leaves out the U with which the crystal was relaxed.", "The Curie–Weiss temperature is much rougher than an ordering temperature, and can have the wrong sign where couplings compete.", "A coupling's neighbours are the number of such pairs that an atom of its first site has, on average.", "With the same couplings, quantum spins S would have mean-field and Curie–Weiss temperatures (S + 1)/S times as large as these classical ones.", "On Cu, r²SCAN's magnons are probably too high, as Sr₂CuO₂Cl₂'s are by over half.", "The remaining notes are on the crystal's structure and ground state.", "Nd is calculated as trivalent, with its 4f electrons held in the core, so their moment and levels are left out. Its PAW file is pslibrary's, regenerated with an added f projector that was set by agreement with VASP.", "In our tests on ten oxides and oxychlorides of divalent Cu, the gap in r²SCAN with a U missed measured ones by 0.4 eV on average, and was from 1.0 too narrow to 0.4 too wide.", "r²SCAN+U can choose the wrong magnetic order, or give one to a crystal that really has none."], "caution": "Some of these results are doubtful; see the notes after them.", "structure": {"cell": {"a": 11.981, "c": 3.87}, "sites": [["Ba", "8i", 0.1118, 0.1707, 0.7568], ["Nd", "4f", 0.3884, 0.1116, 0.25], ["Cu", "4f", 0.103, 0.397, 0.25], ["O", "2a", 0, 0, 0], ["O", "4f", 0.2526, 0.2474, 0.25], ["O", "4g", 0.4076, 0.9076, 0.25], ["O", "8i", 0.0243, 0.7115, 0.2506]], "relaxed_in": "r²SCAN+U (U = 3 eV on Cu)", "starting_structure": "a measured one from the Crystallography Open Database"}, "values": {"neel_temperature_without_4f_moments_K": null, "mean_field_temperature_without_4f_moments_K": 424, "curie_weiss_temperature_without_4f_moments_K": -339, "model_keeps_the_order": true, "magnon_bandwidth_meV": 358, "fastest_magnon_speed_km_per_s": 200, "mean_spins_with_what_they_induce_μB": {"Cu": 0.67}, "chief_couplings": [{"pair": "Cu–Cu", "distance_Å": 3.49, "neighbours": 1, "spins": "opposed", "J_meV": -1.0}, {"pair": "Cu–Cu", "distance_Å": 3.87, "neighbours": 2, "spins": "opposed", "J_meV": -48.7}, {"pair": "Cu–Cu", "distance_Å": 7.74, "neighbours": 2, "spins": "parallel", "J_meV": 5.5}]}, "ground_state": {"method": "r²SCAN+U", "program": "our DFT code", "energy_above_hull_meV_per_atom": 0, "magnetic_order_without_4f_moments": "antiferromagnetic"}, "notes_on_the_results": {"notes": ["In this calculation it is an insulator. The 4f spins of Nd are left out, since those electrons are held in the core. So these results are for the other spins alone. In the real crystal the 4f spins couple to those, which can change the order, its temperature and its magnons, most where the other spins' own couplings are weak.", "All of one atom's couplings add up to: Cu +109 meV. In such a sum each counts as positive where it favours this order. The model fades them out between 7 and 14 Å, and each sum is of the faded ones, though the chief couplings are given whole. In the model, parallel spins lie 99 meV per spin above this order, with the structure held.", "This order isn't quite stable in the model, but cooling it in UppASD finds nothing that is lower by a thousandth of its energy.", "In a classical Monte Carlo (UppASD) it orders at 19 K, against 424 K in mean field. Its couplings of over a twentieth of the strongest join the spins only into chains. The Monte Carlo's figure then rests on what little holds the order together, and on the shape of the sample that was simulated, so it isn't given as a value. Whether and where the real crystal orders would also depend on quantum fluctuations and on the anisotropy, which is left out.", "The magnons are from linear spin-wave theory without anisotropy. The long waves' speed in the slowest direction couldn't be settled."]}, "run_times": {"this_property": ["Our DFT code, r²SCAN single point (68 atoms, 16 k-points, spin-polarised, light settings): 1.9 min on 16 vCPUs (AMD EPYC).", "Our DFT code, r²SCAN single point with exchange couplings (68 atoms, 16 k-points, spin-polarised): 23 min on 32 vCPUs (AMD EPYC).", "UppASD, classical Heisenberg Monte Carlo temperature scan with the model's ground state and spin waves (8 spins and 312 couplings per cell, supercells of some thousands of spins): 33 s on 16 vCPUs (AMD EPYC).", "Together these used 13 vCPU-hours."]}}